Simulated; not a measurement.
{"formula": "Ca4O3(OH)2", "space_group": "P-3m1", "property": "relaxed structure and formation energy", "method": {"name": "r²SCAN+rVV10", "program": "dft", "known_error": "On layered crystals in our tests, it missed measured formation enthalpies by 0.08 eV per atom and volumes by 1.9% on average. Its competing phases and elements may have used any of our builds. Put on one zero, their energies agreed within 0.13 meV per atom in nine of ten, but about one magnetic run in fifty ended in another state."}, "notes": ["A learned potential took the relaxation's first steps, and DFT finished it. No distortion of lower symmetry was looked for, except any that an order of spins or orbitals brings, so the crystal may be unstable against one.", "The hull is built from a list of measured and predicted phases of these elements, in the same method. Most of those were relaxed by a learned potential and then loosely by DFT, which in a few left the potential's cell as it was.", "A label such as Ca1 counts that element's sites, in the structure's order.", "The formation energy is relative to fcc Ca, O₂ molecules and H₂ molecules.", "Our list of phases has no other structure of this formula, so none was compared.", "The gap in r²SCAN+rVV10 is typically 20 to 30% too narrow, by our tests."], "values": {"formation_energy_eV_per_atom": -2.711, "energy_above_hull_meV_per_atom": 11, "cohesive_energy_eV_per_atom": 5.24, "band_gap_eV": 4.62, "gap_is_direct": false, "least_direct_gap_eV": 4.94, "density_g_per_cm3": 3.02, "volume_Å3_per_atom": 12.11, "magnetic_order": "none", "dimensions_of_bonding": 2, "is_polar": false, "nearest_neighbours_Å": {"O–H": 0.96, "Ca–O": 2.31}, "neighbours": {"Ca1": "6 O (3 at 2.31 and 3 at 2.41 Å) [CaO₆ octahedron, angles 87 to 96°]", "Ca2": "6 O at 2.41 Å [CaO₆ octahedron]", "O1": "6 Ca at 2.41 Å", "O2": "1 H at 0.96 Å and 3 Ca at 2.31 Å", "O3": "6 Ca at 2.41 Å", "H": "1 O at 0.96 Å, facing 3 O at 2.48 Å (O–H···O 127°)"}, "shortest_distances_of_other_pairs_Å": {"Ca–Ca": 3.38}, "lowest_mixture_of_other_formulas": [{"formula": "CaO", "space_group": "Fm-3m", "share_of_atoms": 0.545, "formation_energy_eV_per_atom": -3.28, "structure_is_from": "the Materials Project"}, {"formula": "Ca(OH)2", "space_group": "P-3m1", "share_of_atoms": 0.455, "formation_energy_eV_per_atom": -2.052, "structure_is_from": "the Materials Project"}], "energy_above_that_mixture_meV_per_atom": 11}, "structure": {"cell": {"a": 3.429, "c": 13.079}, "sites": [["Ca", "2c", 0, 0, 0.3146], ["Ca", "2d", "1/3", "2/3", 0.1046], ["O", "1a", 0, 0, 0], ["O", "2d", "1/3", "2/3", 0.4058], ["O", "2d", "1/3", "2/3", 0.7907], ["H", "2d", "1/3", "2/3", 0.4795]], "relaxed_in": "r²SCAN+rVV10", "before_relaxation": {"source": "a calculated one, made by putting other elements into a structure from the Materials Project or the Crystallography Open Database and relaxing it with the learned potential PET-OMat", "space_group": "P-3m1", "cell": {"a": 3.477, "c": 13.373}, "sites": [["Ca", "2c", 0, 0, 0.3112], ["Ca", "2d", "1/3", "2/3", 0.1035], ["O", "1a", 0, 0, 0], ["O", "2d", "1/3", "2/3", 0.4007], ["O", "2d", "1/3", "2/3", 0.7928], ["H", "2d", "1/3", "2/3", 0.4735]]}}, "notes_on_the_results": {"notes": ["Through its 6 O, Ca1 shares edges with 9 Ca, and corners with 3 Ca (Ca–O–Ca 180°). Through its 6 O, Ca2 shares edges with 12 Ca, and corners with 6 Ca (Ca–O–Ca 180°).", "The strongest bonds, judged by their lengths, form layers, and the shortest contact between those is H–H at 2.05 Å. Between atoms other than H it is O–O at 3.16 Å.", "The relaxed crystal is itself among the listed phases, one built by analogy.", "No moments survive from a start with parallel spins.", "The band gap is indirect, from Γ to M. The least direct gap lies at Γ."]}, "run_times": {"relaxation_and_ground_state": ["The learned potential PET-MAD, first guess at the structure, which DFT may not use (11 atoms): 12 s on 4 vCPUs (AMD EPYC).", "r²SCAN+rVV10 single point (11 atoms, 98 k-points, spin-polarised): 8 s on 4 vCPUs (Intel Xeon).", "r²SCAN+rVV10 relaxation (11 atoms, 98 k-points, 8 steps): 13 s on 4 vCPUs (Intel Xeon).", "r²SCAN+rVV10 relaxation (11 atoms, 363 k-points, 2 steps): 5 s on 16 vCPUs (Intel Xeon).", "r²SCAN+rVV10 single point with band energies, 2 runs (11 atoms, 98 k-points): 8 s (bands at 11 k-points) and 20 s (bands at 70 k-points) on 4 vCPUs (Intel Xeon).", "Together these used 5.4 vCPU-minutes."]}}